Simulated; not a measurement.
{"formula": "AgCuIn2Se4", "space_group": "I-4", "property": "lattice thermal conductivity", "of": {"temperature_K": 300}, "method": {"name": "the phonons' Boltzmann equation with three-phonon, four-phonon and isotope scattering, and wave-like tunnelling between branches, on forces from r²SCAN+rVV10", "program": "The DFT code, phono3py 4.13 and FourPhonon 1.3, with our own scripts for the force constants", "known_error": "In our test of r²SCAN near 300 K on 7 crystals with such strongly damped phonons, it was typically a factor of 1.4 from the measured value, and mostly too low."}, "notes": ["Ag and Cu are ordered here on sites with like surroundings, over which a real sample may mix them at random. The conductivity is the ordered model's. Scattering by disorder is left out, so the disordered alloy's may be several times lower, above all where it mixes unlike masses.", "The conductivity is a mean over directions, for the perfect lattice as it is at 0 K, whether or not that survives to this temperature.", "The force constants were fitted to the forces in 178 randomly displaced supercells, without the long-range forces of Born charges, for which the crystal's gap in r²SCAN+rVV10 is too narrow.", "The strongest bonds set the cubic forces' share, which says little of a loosely held atom.", "The carriers' medians are weighted by the heat that each mode carries, and that of the free path needn't be the product of the other two. These medians follow whichever modes still carry the heat, so more scattering can raise them.", "Branches are counted from the lowest at each wavevector.", "The phonons' mesh has 1,210 wavevectors, and a listed mode's share of the heat is that of all its equivalent wavevectors together. The modes nearest Γ also stand for the longer waves that the mesh misses, so their shares, and those of the lowest frequencies, depend on the mesh. The four-phonon rates are sampled at random, so the lifetime and share of a mode that is scattered mostly that way can be far off.", "Tunnelling between branches is in the conductivity, and is left out of the shares of the heat and of the medians. Tunnelling isn't calculated again for any figure in grains, with one isotope or without four-phonon scattering.", "The grains' walls are taken to scatter every phonon.", "Wavevectors q are in the reciprocal axes of the conventional cell.", "The remaining notes are on the crystal's structure and ground state.", "r²SCAN+rVV10 puts Cu's and Ag's filled d levels too high, so such a compound's gap is typically 0.6 to 1.1 eV too narrow, and can close."], "caution": "Some of these results are doubtful; see the notes after them.", "values": {"conductivity_W_per_m_K": 1.7, "conductivity_by_axis_W_per_m_K": {"a": 1.8, "b": 1.8, "c": 1.5}, "isotopically_pure_conductivity_W_per_m_K": 1.7, "conductivity_in_100_nm_grains_W_per_m_K": 1.1, "lattice_thermal_diffusivity_mm2_per_s": 1.1, "isochoric_heat_capacity_MJ_per_m3_K": 1.54, "heat_carriers": {"median_free_path_nm": 51, "median_speed_km_per_s": 1.7, "median_lifetime_ps": 32, "percent_of_heat_capacity_that_carries_half_the_heat": 0.55}, "frequency_below_which_heat_is_carried_cm-1": {"50%": 21, "90%": 82}, "percent_of_heat_by_frequency_cm-1": {"0 to 20": 43, "20 to 40": 29, "40 to 60": 11, "60 to 80": 5, "80 to 100": 6, "100 to 120": 3, "over 120": 2}, "percent_of_heat_by_branch": {"1": 33, "2": 26, "3": 13, "4": 3, "5": 3, "6": 4, "7 to 24": 18}, "modes_that_carry_the_most_heat": [{"branch": 2, "at": "q = (1/11, 0, 0)", "equivalent_wavevectors": 4, "frequency_cm-1": 11, "speed_km_per_s": 2.0, "lifetime_ps": 190, "percent_of_heat": 5.5}, {"branch": 3, "at": "q = (1/11, 0, 0)", "equivalent_wavevectors": 4, "frequency_cm-1": 18, "speed_km_per_s": 3.5, "lifetime_ps": 55, "percent_of_heat": 5.0}, {"branch": 1, "at": "q = (1/11, 0, 0)", "equivalent_wavevectors": 4, "frequency_cm-1": 10, "speed_km_per_s": 1.9, "lifetime_ps": 170, "percent_of_heat": 4.5}, {"branch": 3, "at": "q = (0, 0, 1/5)", "equivalent_wavevectors": 2, "frequency_cm-1": 20, "speed_km_per_s": 3.5, "lifetime_ps": 67, "percent_of_heat": 3.5}, {"branch": 2, "at": "q = (1/11, 0, 1/5)", "equivalent_wavevectors": 8, "frequency_cm-1": 15, "speed_km_per_s": 1.8, "lifetime_ps": 73, "percent_of_heat": 3.3}, {"branch": 1, "at": "q = (1/11, 0, 1/5)", "equivalent_wavevectors": 8, "frequency_cm-1": 9, "speed_km_per_s": 1.2, "lifetime_ps": 150, "percent_of_heat": 3.1}, {"branch": 2, "at": "q = (1/11, 1/11, 0)", "equivalent_wavevectors": 4, "frequency_cm-1": 14, "speed_km_per_s": 1.9, "lifetime_ps": 100, "percent_of_heat": 2.5}, {"branch": 1, "at": "q = (2/11, 0, 1/5)", "equivalent_wavevectors": 8, "frequency_cm-1": 17, "speed_km_per_s": 1.8, "lifetime_ps": 71, "percent_of_heat": 2.3}], "heat_capacity_weighted_anharmonic_linewidth_percent_of_frequency": 4.4, "cubic_forces_at_classical_thermal_displacements_percent_of_harmonic": 23, "four_phonon_percent_of_heat_carrying_phonons_scattering": 35, "tunnelling_percent_of_conductivity": 7}, "structure": {"cell": {"a": 5.914, "c": 11.824}, "sites": [["Ag", "2a", 0, 0, 0], ["Cu", "2c", 0, 0.5, 0.25], ["In", "2b", 0, 0, 0.5], ["In", "2d", 0, 0.5, 0.75], ["Se", "8g", 0.234, 0.2628, 0.3678]], "relaxed_in": "r²SCAN+rVV10", "starting_structure": "a calculated one from the Materials Project"}, "ground_state": {"method": "r²SCAN+rVV10", "program": "dft", "energy_above_hull_meV_per_atom": 4, "magnetic_order": "none"}, "notes_on_the_results": {"notes": ["The conductivity would be 64% higher without four-phonon scattering, and 1% lower in the relaxation-time approximation.", "Our own correction for the longest sound waves, which phono3py's mesh samples poorly, gives 14% of the conductivity.", "At 300 K its phonons are strongly damped. Heat then also shifts their frequencies, which is left out, and can change the value by a third or more.", "A separate calculation of its harmonic spectrum, by frozen waves, found no imaginary mode at its own wavevectors."]}, "run_times": {"this_property": ["Drawing of randomly displaced supercells: 1 s on 4 vCPUs (Intel Xeon).", "r²SCAN+rVV10 single point, 144 runs: from 24 s (24 atoms, 18 k-points) to 89 s (40 atoms, 12 k-points) on 16 vCPUs, summing to 2.1 h.", "r²SCAN+rVV10 single point, 38 runs (24 atoms): from 83 s to 2.5 min (both of those: 12 k-points) on 4 vCPUs, summing to 72 min.", "phono3py and FourPhonon, phonon Boltzmann transport with three-phonon scattering and randomly sampled four-phonon processes, after a fit of force constants to given forces (8 atoms, 1,210 three-phonon q-points): 4.8 min on 16 vCPUs (AMD EPYC).", "Together these used 40 vCPU-hours."]}}